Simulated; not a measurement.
{"subject": "Diffusion of one Co adatom on two layers of pseudomorphic Cu on Ru(0001)", "series": ["Adatoms on two layers of pseudomorphic Cu on Ru(0001), in which the adatom changes", "Co adatoms on Ru(0001), with a pseudomorphic cap beneath them, in which the cap changes"], "substrate": "The cell has Cu₃₂Ru₄₈ and one adatom, in 10.79 × 10.79 Å at 60°, and is 24.0 Å high. It was cut from the hcp crystal (a = 2.697 Å in r²SCAN+rVV10, and r²SCAN+rVV10's c/a of 1.577), with close-packed rows along x, and its lowest 32 atoms are held. The added element's arrangement is a chosen model, begun on the sites that continue the metal's own stacking, and wasn't compared with others, such as mixed, clustered or misfitted ones. The clean slab was relaxed in each semilocal method, also from one random shake, which found nothing lower by over 0.02 eV. No other reconstruction was tried, whatever the real face does.", "method": {"r²SCAN+rVV10": "Plane-wave PAW in the DFT code, with a cutoff of 510 eV (the middle of a smooth one), 3 × 3 k-points centred on Γ, Gaussian smearing of 0.15 eV extrapolated to zero, and a dipole correction. Spin is collinear, with a free moment. Each site and saddle is converged to 0.03 eV/Å on DFT's own forces, and each saddle's DFT curvature along its path is negative or nearly zero, unless a doubt says otherwise. Forces had an SCF tolerance of 1e-6 eV an atom, which is looser than the default. Each energy had the default, and the program's search for lower electronic states.", "PBEsol": "Converged in the same way at its own lattice constant (-0.2%), with a cutoff of 420 eV. Its points began at r²SCAN+rVV10's, and it had no search of its own for other sites or paths.", "RPBE": "Converged in the same way at its own lattice constant (+1.4%), with a cutoff of 420 eV. r²SCAN+rVV10's points didn't give its barriers, so it had a search of its own, from those paths.", "search": "The learned potential PET-OMat-S v1.0.0, corrected to this case's 25 r²SCAN+rVV10 points, proposed the structures. From 6 unlike places it found 2 sites and traced 2 paths between sites, and 4 exchanges with one surface atom, of which DFT followed the lowest if it came within about 0.6 eV of the hops. Every energy here is DFT's, but which sites a saddle joins, and the stability of each point in other directions, rest on that corrected potential.", "left_out": "The energies have no zero-point or thermal part, and no spin–orbit coupling. The cell is neutral, and the surface has no defects but those named."}, "known_errors": ["No measurement on a strained, capped, alloyed or partly covered metal was compared. Against 87 measured barriers on flat faces, mostly of metals, r²SCAN+rVV10's median error is 26% (0.08 eV), more often too high than too low, which misses our mark of 20%. Between cases that share an adatom or a substrate and differ by over 0.1 eV, it has the right order in 169 of 186 pairs, with a mean error of 47% of the mean difference. The measurements have errors too, and those of different laboratories sometimes differ severalfold. On the 67 that all three have, the median errors are 25% in r²SCAN+rVV10, 26% in PBEsol and 19% in RPBE.", "Against 26 measured adsorption energies of metal atoms, nearly all on metals, r²SCAN+rVV10's median error is 26% (0.53 eV; always guessing the measured median gives 15%), and it binds too strongly in 21. That misses our mark of 10%.", "A harder search from other starts, begun on another potential, was made for 24 random cases of this sort. It changed none of 31 barriers by over 0.03 eV, and 2 more had a value in only one of the searches. Rearranged structures are only met by chance, and it met one over 0.1 eV below the usual search's lowest in 1 of those cases. In one its lowest site was 1.6 eV (20%) higher.", "In 15 random cases on flat metals, two more layers with a finer k-mesh and more vacuum changed barriers by a mean of 0.01 eV (2% of their mean size) and at most 0.03 eV, and adsorption energies by a mean of 0.04 eV (1% or less of their mean size) and at most 0.14 eV. In 1 case the larger cell gave no barrier. In one more the two cells' lowest sites were unlike structures, 2.8 eV apart.", "In 11 random cases on flat metals, a wider cell changed barriers by a mean of 0.01 eV (3% of their mean size) and at most 0.07 eV, and adsorption energies by a mean of 0.04 eV (1% of their mean size) and at most 0.11 eV. In one more the two cells' lowest sites were unlike structures, 1.1 eV apart."], "meanings": "An adsorption energy is from the clean slab and the free atom, and is negative where the atom binds. A barrier for hopping is the highest saddle on the lowest route that was found from the adatom's lowest site to a copy of it, less that site's energy. A structure counts as rearranged, and not as a site, if an atom of the slab has left its place, or if the adatom lies over 2 Å below where it would touch the slab from above (by covalent radii). In an exchange the adatom takes a surface atom's place, and that atom becomes the adatom. Its barrier also counts from the lowest site.", "energies_eV": {"barrier for hopping, in the easiest direction": {"r²SCAN+rVV10": 0.077, "PBEsol": 0.134}, "barrier for exchange with a surface atom": {"r²SCAN+rVV10": 0.394, "PBEsol": 0.212, "RPBE": 0.569}, "adsorption energy": {"r²SCAN+rVV10": -3.14, "PBEsol": -3.428, "RPBE": -2.342}}, "not_found": ["RPBE has no barrier for hopping in the easiest direction, as it didn't converge on a saddle at the top of the path."], "agreement_between_methods": ["The barrier for hopping spans 0.057 eV among these 2 methods, or 54% of their mean size.", "The adsorption energy spans 1.086 eV among these 3 methods, or 37% of their mean size.", "Of the easiest hop and exchange, the easiest hop is lower in r²SCAN+rVV10 and PBEsol.", "They agree on the sign of each energy that more than one of them gives."], "rates_per_second": {"about": "At 25, 100, 250 and 400 °C, for crossing one copy of that saddle from the site that its barrier counts from, by transition-state theory with no tunnelling or recrossing. Every method takes r²SCAN+rVV10's prefactors, which treat the adatom alone, on a held slab, as a quantum harmonic oscillator. The prefactors haven't been checked against measurements, and an error of 0.1 eV in a barrier changes a rate 49-fold at 25 °C and 5.6-fold at 400 °C.", "hopping, in the easiest direction": {"prefactor": "4.6e12, 4.6e12, 4.6e12, 4.6e12 (from vibrations of 4.3, 4.9 and 5.0 THz at the site, and 4.5 and 5.3 THz across the saddle)", "note": "The barrier is under 3 kT from 25 °C in r²SCAN+rVV10, and from 250 °C in PBEsol. The motion is then no longer by separate hops, and the rate is only a scale.", "r²SCAN+rVV10": "2.3e11, 4.2e11, 8.3e11, 1.2e12", "PBEsol": "2.5e10, 7.1e10, 2.3e11, 4.5e11", "fastest_over_slowest": "9.2, 5.9, 3.5, 2.7"}, "exchange with a surface atom": {"prefactor": "4.6e12, 4.6e12, 4.6e12, 4.6e12 (assumed to be that for hopping in the easiest direction, so these rates may be tenfold off or more)", "r²SCAN+rVV10": "1.0e6, 2.2e7, 7.3e8, 5.1e9", "PBEsol": "1.2e9, 6.3e9, 4.1e10, 1.2e11", "RPBE": "1.1e3, 9.5e4, 1.5e7, 2.5e8", "fastest_over_slowest": "1.1e6, 6.6e4, 2.7e3, 4.7e2"}}, "routes_in_r²SCAN+rVV10": {"barrier for hopping, in the easiest direction": "Routes of this height span the whole plane. On the corrected potential one of them has 2 moves, of 1.6 and 1.6 Å, and advances by (-1.4, 2.3) Å.", "barrier for exchange with a surface atom": "On the corrected potential the Cu atom that is pushed out ends 3.2 Å from where the adatom was."}, "sites_and_saddles_in_r²SCAN+rVV10": {"lowest site": {"place": "an hcp hollow (above an atom of the second layer)", "nearest_neighbours_A": "1 Cu at 2.30, 2 Cu at 2.31", "height_over_the_clean_slab's_outermost_atom_A": 1.12, "most_displaced_atom_of_the_slab": "Cu, by 0.45 Å", "adatom's_Bader_charge_e": 0.16, "adatom's_Hirshfeld_moment_muB": 2.1, "cell's_moment_muB": 2.07, "change_in_the_work_function_eV": -0.08, "atoms_around_the_adatom_A": "Co 0.00 0.00 0.00; Cu 1.73 1.00 -1.15; Cu -1.73 0.99 -1.15; Cu -0.01 -2.00 -1.15; Cu 0.00 0.00 -2.84; Cu 0.00 3.01 -1.09; Cu 2.60 -1.51 -1.09; Cu -2.62 -1.51 -1.09; Cu 1.34 2.38 -3.07; Cu 2.73 -0.04 -3.07; Cu -1.35 2.38 -3.06; Cu 1.39 -2.36 -3.06; Cu -2.74 -0.03 -3.06; Cu -1.40 -2.36 -3.06"}, "saddle of the hop": {"energy_over_the_lowest_site_eV": 0.077, "place": "0.2 Å from a bridge", "nearest_neighbours_A": "2 Cu at 2.32, 1 Cu at 2.53", "height_over_the_clean_slab's_outermost_atom_A": 1.63, "most_displaced_atom_of_the_slab": "Cu, by 0.25 Å", "adatom's_Bader_charge_e": 0.13, "adatom's_Hirshfeld_moment_muB": 2.15, "cell's_moment_muB": 2.25, "change_in_the_work_function_eV": -0.2, "adatom's_rough_share_of_the_motion_along_the_path": 0.81, "atoms_around_the_adatom_A": "Co 0.00 0.00 0.00; Cu -1.60 -0.21 -1.67; Cu 1.60 -0.21 -1.67; Cu 0.00 1.99 -1.56; Cu 0.00 -2.35 -1.54; Cu 0.00 -0.93 -3.54; Cu -2.71 2.13 -1.62; Cu 2.71 2.13 -1.61; Cu -1.36 1.35 -3.56; Cu 1.36 1.35 -3.56; Cu 2.73 -2.57 -1.62; Cu -2.73 -2.57 -1.62"}, "saddle of the exchange": {"energy_over_the_lowest_site_eV": 0.394, "nearest_neighbours_A": "1 Cu at 2.20, 2 Cu at 2.32, 1 Cu at 2.36", "height_over_the_clean_slab's_outermost_atom_A": 0.28, "most_displaced_atom_of_the_slab": "Cu, by 1.40 Å, with its neighbours 1 Co at 2.20, 2 Cu at 2.20, 2 Cu at 2.47, 1 Cu at 2.57 Å", "adatom's_Bader_charge_e": 0.13, "adatom's_Hirshfeld_moment_muB": 1.94, "cell's_moment_muB": 1.99, "change_in_the_work_function_eV": 0.1, "adatom's_rough_share_of_the_motion_along_the_path": 0.5, "atoms_around_the_adatom_A": "Co 0.00 0.00 0.00; Cu 0.00 -2.20 -0.14; Cu 1.59 1.67 -0.27; Cu -1.59 1.67 -0.27; Cu 0.00 0.87 -2.20; Cu 2.64 -0.82 -0.22; Cu -2.64 -0.81 -0.22; Cu -1.33 -1.58 -2.13; Cu 1.33 -1.58 -2.13; Cu 2.72 0.72 -2.19; Cu -2.72 0.72 -2.19; Cu 0.00 3.83 -0.28; Cu -1.85 -3.39 -0.18; Cu 1.85 -3.40 -0.18; Cu 1.34 3.10 -2.23; Cu -1.34 3.10 -2.23"}, "end of the exchange": {"nearest_neighbours_A": "1 Cu at 2.37, 1 Cu at 2.47, 2 Cu at 2.51, 2 Cu at 2.67, 2 Cu at 2.69, 2 Cu at 2.78", "height_over_the_clean_slab's_outermost_atom_A": 0.03, "most_displaced_atom_of_the_slab": "Cu, by 2.39 Å, with its neighbours 2 Cu at 2.35, 1 Co at 2.37 Å", "place": "in the place of the atom that it pushed out", "adatom's_Bader_charge_e": 0.18, "adatom's_Hirshfeld_moment_muB": 1.96, "cell's_moment_muB": 2.06, "change_in_the_work_function_eV": -0.15, "atoms_around_the_adatom_A": "Co 0.00 0.00 0.00; Cu 0.00 -1.65 1.71; Cu 0.00 1.52 -1.95; Cu 1.35 -0.80 -1.96; Cu -1.35 -0.80 -1.96; Cu -2.66 -0.02 0.00; Cu 2.67 -0.02 0.00; Cu 1.34 2.33 -0.03; Cu -1.34 2.33 -0.03; Cu 1.41 -2.39 -0.02; Cu -1.41 -2.39 -0.02; Cu 2.69 1.53 -1.94; Cu -2.69 1.53 -1.94; Cu 0.00 -3.12 -1.96; Ru 0.00 -0.02 -4.08"}, "other site 1": {"energy_over_the_lowest_site_eV": 0.055, "place": "an fcc hollow (above no atom of the second layer)", "nearest_neighbours_A": "3 Cu at 2.36", "height_over_the_clean_slab's_outermost_atom_A": 1.66, "most_displaced_atom_of_the_slab": "Cu, by 0.13 Å", "adatom's_Bader_charge_e": 0.13, "adatom's_Hirshfeld_moment_muB": 2.15, "cell's_moment_muB": 2.26, "change_in_the_work_function_eV": -0.23, "atoms_around_the_adatom_A": "Co 0.00 0.00 0.00; Cu 1.45 -0.85 -1.65; Cu -0.01 1.68 -1.65; Cu -1.46 -0.84 -1.65; Cu 2.64 1.53 -1.62; Cu -2.66 1.53 -1.62; Cu -0.01 -3.07 -1.62; Cu 1.33 0.77 -3.58; Cu -0.01 -1.55 -3.58; Cu -1.34 0.77 -3.58"}}, "in_the_other_searches": {"RPBE": {"lowest site": {"place": "an hcp hollow (above an atom of the second layer)", "nearest_neighbours_A": "2 Cu at 2.41, 1 Cu at 2.42", "size_of_the_adatom's_moment_muB": 2.13}}}, "clean_surface": {"work_function_eV": {"r²SCAN+rVV10": 4.55, "PBEsol": 4.61, "RPBE": 4.32}, "top_layer's_d_band_centre_from_the_Fermi_level_eV": {"r²SCAN+rVV10": {"Cu": -2.33}}}, "free_atom": {"moment_muB": {"r²SCAN+rVV10": 3.0, "PBEsol": 3.0, "RPBE": 3.0}}, "run_times": ["r²SCAN+rVV10 relaxation of a bulk metal in the DFT code (2 atoms): 12 s on 8 vCPUs (AMD EPYC).", "r²SCAN+rVV10 relaxation of a clean slab (80 atoms): 425 s on 16 vCPUs (AMD EPYC).", "search for sites and paths on the learned potential PET-OMat-S v1.0.0 (81 atoms): 177 s on 8 vCPUs (AMD EPYC).", "r²SCAN+rVV10 single points that steer the search in the DFT code, 7 runs (81 atoms): 355 to 1,598 s each on 16 vCPUs (AMD EPYC, Intel Xeon, Intel Xeon 6975P-C).", "search for sites and paths on the learned potential PET-OMat-S v1.0.0, corrected to the DFT points so far, 8 runs (81 atoms): 154 to 802 s each on 8 vCPUs (AMD EPYC, Intel Xeon).", "r²SCAN+rVV10 points that settle a minimum, and its search for lower states, in the DFT code, 4 runs (81 atoms): 647 to 1,589 s each on 16 vCPUs (AMD EPYC, Intel Xeon).", "r²SCAN+rVV10 points that settle a saddle, and its search for lower states, in the DFT code, 2 runs (81 atoms): 1,307 to 2,726 s each on 16 vCPUs (AMD EPYC).", "r²SCAN+rVV10 single point of a clean slab, with the search for lower states, in the DFT code (80 atoms): 1,350 s on 16 vCPUs (AMD EPYC 9755).", "r²SCAN+rVV10 states of a free atom in the DFT code (1 atoms): 152 s on 8 vCPUs (AMD EPYC).", "r²SCAN+rVV10 single points for the adatom's vibrations in the DFT code, 2 runs (81 atoms): 1,108 to 2,050 s each on 16 vCPUs (AMD EPYC).", "PBEsol relaxation of a bulk metal in the DFT code (2 atoms): 8 s on 8 vCPUs (AMD EPYC).", "PBEsol relaxation of a clean slab, 2 runs (80 atoms): 28 to 261 s each on 16 vCPUs (AMD EPYC).", "PBEsol single point of a clean slab, with the search for lower states, in the DFT code (80 atoms): 261 s on 16 vCPUs (AMD EPYC).", "PBEsol states of a free atom in the DFT code (1 atoms): 26 s on 8 vCPUs (AMD EPYC).", "PBEsol points that settle a minimum, and its search for lower states, in the DFT code, 2 runs (81 atoms): 398 to 555 s each on 16 vCPUs (Intel Xeon).", "PBEsol points that settle a saddle, and its search for lower states, in the DFT code, 2 runs (81 atoms): 661 to 1,471 s each on 16 vCPUs (Intel Xeon).", "RPBE relaxation of a bulk metal in the DFT code (2 atoms): 8 s on 8 vCPUs (AMD EPYC).", "RPBE relaxation of a clean slab, 2 runs (80 atoms): 28 to 328 s each on 16 vCPUs (AMD EPYC).", "RPBE single point of a clean slab, with the search for lower states, in the DFT code (80 atoms): 250 s on 16 vCPUs (AMD EPYC).", "RPBE states of a free atom in the DFT code (1 atoms): 30 s on 8 vCPUs (AMD EPYC).", "RPBE points that settle a minimum, and its search for lower states, in the DFT code, 3 runs (81 atoms): 264 to 809 s each on 16 vCPUs (AMD EPYC).", "RPBE points that settle a saddle, and its search for lower states, in the DFT code, 4 runs (81 atoms): 923 to 7,196 s each on 16 vCPUs (AMD EPYC, Intel Xeon).", "RPBE single points that steer the search in the DFT code, 4 runs (81 atoms): 107 to 328 s each on 16 vCPUs (AMD EPYC, Intel Xeon, Intel Xeon Platinum 8375C)."]}